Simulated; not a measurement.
{"formula": "LiTl2PaSe4", "space_group": "P2/m", "property": "band gap", "method": {"name": "HSE06, without phonons or spin–orbit coupling, but for the values that name the coupling", "program": "dft", "known_error": "In our three tests on gaps that end in an empty f level, HSE06 without spin–orbit coupling lay 0 to 1.1 eV above the measured optical gap."}, "notes": ["HSE06's band edges were sought on its k-mesh, at points where the ground state's bands lie at or near their edges, and where its own levels pointed to a narrower gap. So a place that symmetry doesn't fix is usually taken from those bands, and is only rough.", "The change that spin–orbit coupling makes to the gap is from HSE06 made self-consistent with it.", "Coordinates of k are in the reciprocal axes of the conventional cell.", "The remaining notes are on the crystal's structure and ground state.", "Few compounds of Pa have been made, so a missing competing phase is likelier than usual."], "structure": {"cell": {"a": 6.815, "b": 4.198, "c": 7.999, "beta": 106.97}, "sites": [["Li", "1a", 0, 0, 0], ["Tl", "1f", 0, 0.5, 0.5], ["Tl", "1g", 0.5, 0, 0.5], ["Pa", "1e", 0.5, 0.5, 0], ["Se", "2m", 0.2663, 0, 0.7993], ["Se", "2n", 0.2489, 0.5, 0.203]], "relaxed_in": "r²SCAN+rVV10", "starting_structure": "a calculated one from the Alexandria database"}, "values": {"band_gap_eV": 1.43, "gap_type": "indirect", "valence_top_at": "zone-boundary point k = (0, 0, 0.5)", "conduction_bottom_at": "near k = (0.5, 0.33, −0.5)", "least_direct_gap_eV": 2.04, "least_direct_gap_at": "zone-boundary point k = (0, 0, 0.5)", "band_gap_with_spin_orbit_eV": 1.28, "least_direct_gap_with_spin_orbit_eV": 1.74}, "ground_state": {"method": "r²SCAN+rVV10", "program": "dft", "energy_above_hull_meV_per_atom": 0, "band_gap_eV": 0.87, "band_gap_with_spin_orbit_eV": 0.65, "magnetic_order": "none"}, "run_times": {"this_property": ["HSE06 single point with band energies, 2 runs (8 atoms): 28 s (16 k-points, bands at 1 k-point) and 98 s (72 k-points, bands at 7 k-points) on 16 vCPUs (AMD EPYC).", "HSE06+SOC single point with band energies (8 atoms, 16 k-points, bands at 1 k-point): 4.9 min on 16 vCPUs (Intel Xeon).", "Together these used 1.9 vCPU-hours."]}}